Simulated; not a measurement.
{"material": "amorphous Ge₃₁Sb₂₃Se₂₅Te₂₁", "family": "selector and phase-change alloys", "design": {"base": "Sb", "second": "Se", "second_percent": 25, "third": "Ge", "third_percent": 31, "fourth": "Te", "fourth_percent": 21}, "nominal_atomic_percent": {"Ge": 31.0, "Sb": 23.0, "Se": 25.0, "Te": 21.0}, "method": "One cell of this glass, which learned potentials quenched from the melt and DFT then relaxed. One cell's values scatter about the glass's. The melts were cooled under a load, which was chosen to bring six trial glasses near their measured densities. So fast a quench leaves more disorder than a real glass has, and the composition may really crystallise or unmix. VASP then calculated the cells in r²SCAN+rVV10 at one k-point, without spin. A cell counts as relaxed if no force is over 0.15 eV/Å. A learned potential proposes how the ions follow a strain or a field, and directions in which it slides are pinned. That can leave one cell's modulus a fifth too high. The moduli are Voigt's averages, an upper bound. Neighbours are counted within 0.4 Å of the sum of their covalent radii but not across four-membered rings, and their means are over the atoms. The mean bond length averages each kind of bond's median. The formation energy is from the elements' crystals and molecules, whose runs had their own cutoff and k-meshes, with no correction. The electrons' responses are plain r²SCAN's. The spectrum is of independent electrons on a finer mesh, with the empty bands raised by HSE06's shift. Tauc's line is fitted where α is 100,000 to 400,000 per cm. The index is at 1550 nm, from that spectrum alone. The index leaves out the defects' absorption, below the Tauc gap or under 0.25 eV in r²SCAN. A nearly gapless cell's index can be a fifth from the others'.", "check_against_measurements": {"summary": "Against measurements on chalcogenide films and glasses, this method's mean error, and its root-mean-square error in a change, were: density 3% low and 4% (32 cases, and 1 with no value); Young's modulus 14% low and 20% (32 cases); index 7% high and 11% (18 cases); dielectric constant κ 4% high and 24% (8 cases, and 2 with no value); Tauc gap 22% low and 29% (27 cases). Over amorphous materials of all sorts, they were 1% high and 2% for 50 bond lengths, and 1% high and 13% for 53 coordination numbers. Between like materials the Tauc gap did no better than predicting no change. There were too few cases to judge dielectric constant κ. No formation energy or thermal conductivity was compared.", "properties": {"density": {"bar": "met", "least_change_taken_as_resolved": "10%"}, "Young's modulus": {"bar": "missed, with an error in a change of 20%, against a bar of 13% and 44% for predicting no change", "least_change_taken_as_resolved": "22%"}, "refractive index": {"bar": "missed, with an error in a change of 11%, against a bar of 3.5% and 22% for predicting no change", "least_change_taken_as_resolved": "13%"}, "mean bond length": {"bar": "missed, with an error in a change of 2.7% among films, against a bar of 2% and 22% for predicting no change", "least_change_taken_as_resolved": "4%"}, "mean coordination number": {"bar": "missed, with an error in a change of 13% (15% among films), against a bar of 10% and 69% for predicting no change", "least_change_taken_as_resolved": "17%"}}, "failed": {"Tauc gap, between like materials": "an error in a change of 29%, against a bar of 9% and 24% for predicting no change"}}, "atoms_in_the_cell": {"Ge": 32, "Sb": 24, "Se": 26, "Te": 22}, "density_g_per_cm3": 5.281, "youngs_modulus_gpa": 23.07, "mean_coordination": 3.0, "mean_bond_length_angstrom": 2.668, "formation_energy_ev_per_atom": -0.03, "bulk_modulus_gpa": 19.311, "shear_modulus_gpa": 8.867, "failures": [], "structure_from_the_learned_potential": {"cubic_cell_side_angstrom": 14.56, "positions_angstrom": {"Ge": [[1.199, 11.861, 3.819], [3.713, 11.987, 10.773], [6.028, 0.895, 12.087], [13.593, 6.587, 13.711], [2.434, 4.587, 0.407], [13.526, 9.208, 1.824], [3.836, 8.294, 11.995], [7.95, 8.062, 11.745], [13.218, 4.711, 9.953], [5.992, 9.403, 4.29], [12.163, 5.734, 1.049], [13.983, 3.852, 13.113], [9.061, 1.1, 9.001], [6.026, 9.545, 12.588], [0.915, 0.421, 6.654], [10.914, 9.827, 12.229], [1.509, 10.64, 13.391], [1.389, 13.835, 1.037], [10.29, 4.623, 11.664], [9.581, 9.98, 4.502], [14.477, 7.136, 4.553], [4.451, 3.64, 13.939], [1.36, 9.431, 6.959], [12.083, 9.324, 7.445], [7.404, 8.442, 7.503], [2.07, 14.037, 4.59], [1.723, 13.141, 9.7], [6.142, 5.924, 1.746], [13.498, 11.537, 2.734], [1.517, 6.385, 13.509], [7.805, 12.175, 10.459], [0.504, 11.64, 8.074]], "Sb": [[11.479, 1.792, 2.093], [4.287, 2.343, 3.227], [11.6, 1.504, 6.253], [2.45, 0.244, 13.351], [5.125, 14.399, 6.642], [2.421, 4.564, 3.048], [12.804, 1.087, 10.574], [0.297, 7.79, 9.908], [5.795, 3.782, 8.665], [2.509, 6.063, 11.027], [5.814, 5.349, 5.395], [6.915, 12.082, 6.918], [12.577, 4.83, 4.64], [12.385, 6.842, 11.353], [7.511, 1.254, 5.507], [10.178, 3.129, 4.286], [9.745, 4.81, 0.147], [8.742, 8.909, 1.195], [12.771, 0.023, 4.062], [9.744, 14.318, 13.085], [7.969, 2.499, 0.691], [3.988, 6.89, 3.709], [13.99, 5.963, 7.785], [7.437, 12.559, 13.205]], "Se": [[2.327, 9.971, 10.92], [13.591, 4.279, 2.302], [2.455, 11.815, 1.757], [5.387, 9.839, 6.707], [13.722, 13.418, 7.115], [1.066, 2.681, 14.49], [4.4, 13.653, 4.228], [13.749, 9.435, 5.653], [8.613, 6.237, 2.107], [5.659, 10.974, 9.841], [6.577, 3.704, 3.133], [2.163, 0.704, 8.725], [7.915, 7.904, 5.053], [9.746, 7.861, 13.475], [2.731, 8.381, 14.22], [6.365, 5.046, 13.995], [0.42, 3.418, 10.896], [9.285, 0.374, 1.525], [9.199, 14.319, 6.837], [13.478, 9.198, 14.015], [9.101, 9.753, 10.438], [1.46, 0.97, 2.807], [11.502, 12.23, 3.773], [2.58, 10.416, 5.078], [0.933, 8.098, 2.53], [11.253, 3.303, 9.61]], "Te": [[4.008, 12.276, 13.35], [2.169, 6.717, 5.961], [12.248, 1.836, 13.24], [7.564, 11.787, 4.117], [9.9, 11.447, 14.204], [13.12, 10.543, 9.545], [4.053, 3.253, 6.381], [6.535, 0.235, 9.538], [8.389, 2.261, 12.325], [13.462, 13.13, 0.673], [8.172, 3.52, 7.138], [4.231, 2.853, 11.492], [5.277, 6.588, 8.073], [11.57, 7.723, 2.698], [10.014, 10.769, 7.015], [6.001, 8.904, 0.697], [14.347, 2.789, 6.052], [0.215, 13.341, 11.823], [10.646, 13.68, 10.351], [8.234, 5.782, 10.386], [11.311, 6.883, 7.768], [4.826, 1.271, 0.547]]}}, "structure_relaxed_by_dft": {"cubic_cell_side_angstrom": 14.702, "positions_angstrom": {"Ge": [[1.349, 12.069, 3.854], [3.677, 12.073, 10.712], [5.937, 0.749, 12.303], [13.787, 6.146, 13.795], [2.574, 4.689, 0.296], [13.854, 9.424, 1.748], [3.845, 8.414, 12.107], [8.032, 8.116, 11.824], [13.336, 4.679, 10.057], [6.399, 9.365, 4.247], [12.339, 5.762, 1.122], [14.152, 3.711, 13.249], [8.948, 0.985, 9.085], [6.095, 9.656, 12.643], [0.805, 0.81, 6.8], [11.07, 9.672, 12.326], [1.431, 10.644, 13.76], [1.451, 14.088, 1.078], [10.534, 4.134, 11.917], [9.808, 9.993, 4.623], [14.548, 7.198, 4.566], [4.48, 3.66, 13.838], [1.523, 9.679, 6.945], [12.425, 9.477, 7.44], [7.476, 8.58, 7.564], [2.017, 14.251, 4.838], [1.746, 13.271, 9.652], [6.201, 5.874, 1.658], [13.781, 11.722, 2.799], [1.554, 6.417, 13.59], [7.821, 12.188, 10.304], [0.505, 11.903, 7.948]], "Sb": [[11.25, 2.097, 2.205], [4.123, 2.443, 3.241], [11.511, 1.393, 6.324], [2.293, 0.511, 13.464], [4.886, 13.889, 7.09], [2.47, 4.822, 2.929], [13.07, 0.884, 10.649], [0.293, 7.84, 10.197], [6.471, 4.569, 9.651], [2.543, 6.133, 11.121], [5.976, 5.249, 5.493], [7.244, 12.208, 6.959], [11.99, 5.144, 4.741], [12.601, 6.814, 11.528], [6.484, 1.357, 6.012], [9.915, 3.073, 4.571], [9.937, 4.593, 0.336], [8.844, 8.95, 1.066], [12.816, 0.231, 4.016], [9.785, 14.474, 13.0], [7.856, 2.467, 0.692], [4.153, 6.945, 3.88], [14.309, 5.992, 7.971], [7.604, 12.465, 13.093]], "Se": [[2.263, 10.126, 11.194], [13.406, 4.265, 2.665], [2.599, 12.125, 1.778], [5.551, 9.87, 6.541], [13.855, 13.774, 7.25], [0.964, 2.863, 0.202], [4.427, 13.963, 4.489], [14.044, 9.592, 5.624], [8.684, 6.208, 2.038], [5.614, 11.012, 9.787], [6.586, 3.671, 3.035], [2.186, 0.757, 8.871], [8.298, 7.895, 5.231], [9.751, 7.723, 13.597], [2.735, 8.389, 14.368], [6.376, 5.096, 13.946], [0.494, 3.483, 11.081], [9.189, 0.47, 1.568], [8.891, 14.522, 6.829], [13.878, 9.511, 14.058], [9.34, 9.658, 10.53], [1.447, 0.997, 2.941], [11.838, 12.467, 3.97], [2.74, 10.553, 5.019], [0.992, 8.185, 2.587], [11.465, 3.18, 9.659]], "Te": [[4.277, 13.109, 13.027], [2.159, 6.702, 5.947], [12.387, 1.74, 13.319], [7.817, 11.847, 4.162], [9.994, 11.428, 14.226], [13.404, 10.69, 9.547], [4.136, 3.209, 6.269], [6.493, 14.65, 9.782], [8.477, 2.282, 12.28], [13.652, 13.417, 0.803], [8.025, 3.342, 7.599], [4.136, 2.601, 11.465], [5.402, 6.703, 8.085], [11.767, 8.003, 2.433], [10.324, 10.882, 7.091], [6.088, 8.908, 0.5], [13.787, 3.258, 6.008], [0.285, 13.423, 11.86], [10.91, 13.71, 10.478], [8.867, 5.955, 10.372], [11.665, 7.017, 7.82], [4.715, 1.404, 0.486]]}}, "run_times": ["melt and quench on a learned NEP in LAMMPS, and an anneal on PET-MAD-S 1.6, 6 runs (96 to 104 atoms): 695 to 1,198 s each on 4 vCPUs (AMD EPYC, Intel Xeon).", "r²SCAN+rVV10 relaxation in VASP, 6 runs (96 to 104 atoms): 390 to 3,080 s each on 16 vCPUs (AMD EPYC).", "r²SCAN response to a field in VASP, 4 runs (96 to 104 atoms): 1,992 to 5,161 s each on 16 vCPUs (AMD EPYC, Intel Xeon).", "r²SCAN+rVV10 force constants in VASP, 4 runs (96 to 104 atoms): 519 to 937 s each on 16 vCPUs (AMD EPYC, Intel Xeon).", "r²SCAN+rVV10 elastic constants in VASP, 6 runs (96 to 104 atoms): 610 to 3,364 s each on 16 vCPUs (AMD EPYC, Intel Xeon).", "HSE06 levels in VASP, 4 runs (96 to 104 atoms): 131 to 185 s each on 16 vCPUs (AMD EPYC, Intel Xeon).", "r²SCAN optical spectrum in VASP, 4 runs (96 to 104 atoms): 297 to 1,223 s each on 16 vCPUs (AMD EPYC, Intel Xeon)."]}